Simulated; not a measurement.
{"title": "Solution and diffusion of O in amorphous Ti₄₇N₃₃O₂₀", "host": "amorphous Ti₄₇N₃₃O₂₀", "guest": "O", "method": "Plane-wave PAW DFT in VASP 6.6.1, as means over periodic cells of 100 to 120 atoms that learned potentials quenched. The learned potential PET-MAD-S 1.6 mapped the guest's sites and hops. r²SCAN chose among them, and relaxed the lowest site and the highest saddle. PBEsol and RPBE are single points on those structures, scaled to their own volumes of the host, and may themselves prefer others. The searches, relaxations and vibrations used 400 eV, the k-point (¼, ¼, ¼), Gaussian smearing of 0.15 eV and, for most elements, cheaper PAW files. The final single points used 500 eV, a shifted 2×2×2 mesh and smearing of 0.1 eV, extrapolated to none, with the files N_GW_new, O_GW_new, Ti_sv. Atoms were moved without spin. r²SCAN's final run was repeated from starting moments for the glass alone, and for another structure if that or a rough test of its own gained over 0.01 eV. The lower counts, and the other methods have no spin. r²SCAN favours moments, so a few μB in a cell needn't mean that the real glass is magnetic. The potential's own forces on the glass alone were subtracted from it, and we added weak springs against the glass's rearrangements, which it puts too low. Sites and tops were ranked by DFT's single points, less the potential's estimate of their further relaxation, and it also chose the steps of DFT's relaxations. The highest saddle was converged on DFT's forces, has a negative curvature along its mode, and was relaxed to both sides. The energies of the other sites and tops are r²SCAN's single points at structures that the potential relaxed, and so are too high, and can lie over the converged saddle. The chain's neighbours and jumps are all the potential's, and its sample of places is spread evenly over the potential's ranking.", "lab_check": "This sort of case hasn't been checked against measurements. For H in metallic glasses, the same calculation mostly gave barriers that were too high, by 30 to 80%, and too low a D.", "known_errors": "Six cells with H, O or F were repeated in r²SCAN in four ways: on a 3×3×3 mesh, at 600 eV with more exact PAW files, relaxed on the final settings, and in a second program (our DFT code). The activation energy of diffusion moved by at most 0.08 eV or 6%, and the solution energy by at most 0.03 eV or 14% for H, and 0.11 eV or 3% for O and F. The search can err by more. A harder map, from another seed, changed neither energy in three cells with H. In six with O or F it left the solution energy alone, and changed the activation energy by −7 to +3%, or once by −13% through a fall of the glass's own. In three with Cl it moved the solution energy by −0.9 to +0.2 eV (up to 70%), and the activation energy by −8 to +39%. Relaxing four more sites in DFT gave a lower total energy in 2 of 12 cells with O or F, by 8 and 24% of the activation energy, perhaps through falls of the glass's own. No other guest had these tests. They came before a further search, with the guest in each host atom's place, which a cell names if it had it. Between the cells of one glass, the activation energy of diffusion has a standard deviation of about 15%. The solution energy's is 0.06 eV for H in alloys and 0.2 eV in nitrides and carbides (of a typical 0.4 eV), 0.2 to 0.3 eV for N, O and F (about 10%), 0.3 to 0.4 eV for B, C and Cl (35 to 50%), and 0.2, 0.45 and 0.7 eV for He, S and Ar (about 20%). Br's is 0.7 eV, as large as its typical value. A smaller difference between two hosts may be chance.", "the_host": {"cells": "3 periodic cells with no surface, chosen from four or five for a low energy and no strong Bragg peak, though so small a cell can be partly ordered or demixed. Learned potentials quenched them from the melt (NEP89, under 1 GPa, at about 400 K/ps; PET-MAD-S 1.6 at about 700 K/ps), with springs to keep hot anions from pairing. The learned PET-MAD-S 1.6 annealed each briefly and kept whichever of 400 or more local disturbances, swaps of unlike atoms among them, lowered it, and r²SCAN relaxed it to about zero stress, in our DFT code, which also gave its density and modulus. Such a glass can still settle further, and a deposited film can be more porous, less pure or crystalline.", "atoms_in_a_cell": {"N": 40, "O": 24, "Ti": 56}, "density_g_cm3": 4.66, "rough_bulk_modulus_GPa": 180.0}, "definitions": "The guest is one added, neutral atom in a cell of fixed size. No atom is taken out, so a slow reaction with the film could end lower. Its solution energy is that of the lowest site found, over the glass and one atom's share of triplet O₂ gas, in the same method. The activation energy of permeation is that of the highest saddle on the lowest chain of hops found that repeats without end, in whichever direction is easiest, from the same zero, and can be negative. That of diffusion is the difference of the two. Both are for a dilute guest that has found the lowest site, with no pores, surfaces or other guests, and none of the three includes vibrations. A chain restores the glass once in each period, so any easier way that leaves it changed, as by trading places with its atoms, is missed. Sites at which the potential shows that the glass has had a fall of its own aren't used. Where DFT still finds that the glass's moves at the site or the saddle lower it without the guest, that energy counts from the lower glass. The guest's own damage can hide such a fall, and none is taken out of the total energies of the chain and the other places. Vibrations are the guest's own, harmonic, with the host held, and at the saddle the two highest count. All three can be real there, since the unstable mode also moves the host. A zero-point term is to be added to its energy. D can be off by several orders of magnitude, and by most when cold. It's the chain's mean squared jump times the quantum harmonic rate from the lowest site over the highest saddle, with no tunnelling, no other sites filled and no other saddles. Its mean over the cells is geometric. A partial volume comes from the rise in pressure and the host's rough bulk modulus, and so does the estimated change at a relaxed volume, which isn't included in any value. Neighbours are at most 15% farther than the nearest atom, or 28% once each distance is divided by the sum of the two covalent radii. atoms_near gives the x, y and z from the guest, in Å, of the atoms within 3.4 Å. Charges are Bader's.", "means_over_the_cells": {"solution_energy_eV": {"r²SCAN": -4.95, "PBEsol": -4.74, "RPBE": -4.17}, "activation_energy_of_permeation_eV": {"r²SCAN": -2.18, "PBEsol": -1.92, "RPBE": -1.5}, "activation_energy_of_diffusion_eV": {"r²SCAN": 2.77, "PBEsol": 2.81, "RPBE": 2.67}, "zero-point_terms_eV": {"r²SCAN": {"solution_energy": 0.03, "activation_energy_of_permeation": 0.01, "activation_energy_of_diffusion": -0.02}}, "log10_of_D_in_m²_per_s": {"25 °C": {"r²SCAN": -53.4, "PBEsol": -54.1, "RPBE": -51.7, "spread": 2.4}, "100 °C": {"r²SCAN": -44.0, "PBEsol": -44.6, "RPBE": -42.7, "spread": 1.9}, "400 °C": {"r²SCAN": -27.3, "PBEsol": -27.7, "RPBE": -26.6, "spread": 1.1}}, "log10_of_the_ideal_gas's_pressure_in_bar_that_half_fills_the_lowest_site": {"25 °C": {"r²SCAN": -157.4, "PBEsol": -150.2, "RPBE": -131.0, "spread": 26.4}, "100 °C": {"r²SCAN": -123.8, "PBEsol": -118.1, "RPBE": -102.7, "spread": 21.1}, "400 °C": {"r²SCAN": -64.5, "PBEsol": -61.3, "RPBE": -52.8, "spread": 11.7}}}, "methods_agree_on_the_sign_of": {"solution_energy": true, "activation_energy_of_permeation": true}, "methods'_spread_as_a_%_of_the_activation_energy_of_diffusion": 5, "by_cell": {"cell 1": {"search": "On the potential, 220 starts, 100 shakes of the lower sites and 670 rough paths gave sites at 129 places over 1 Å apart, and 34 saddles. No saddles were found to join 20 of the paths that were refined, which count by their highest points. In its further search for the lowest site, 1689 starts had the guest in a host atom's place, and that atom in a hole beside it.", "solution_energy_eV": {"r²SCAN": -4.65, "PBEsol": -4.52, "RPBE": -3.84}, "activation_energy_of_permeation_eV": {"r²SCAN": -2.44, "PBEsol": -2.23, "RPBE": -1.65}, "activation_energy_of_diffusion_eV": {"r²SCAN": 2.21, "PBEsol": 2.29, "RPBE": 2.19}, "r²SCAN": {"lowest_site": {"neighbours_Å": "Ti 1.94, Ti 1.99, Ti 2.12", "charge_e": -1.3, "cell's_moment_μB": {"with_the_guest": 0.8, "glass_alone": 1.11}, "wavenumbers_per_cm": "295, 394, 524", "partial_volume_Å³": -1.1, "estimated_change_at_a_relaxed_volume_eV": 0.0, "host's_largest_move_Å": "N 2.14", "without_the_guest": "the glass relaxes to another state, at +0.54 eV on the searches' settings, and with only some of those moves to one at -0.12", "atoms_near": "Ti -1.75 -0.80 -0.27; Ti 1.34 -0.94 -1.12; Ti 1.34 -0.26 1.62; Ti -0.52 1.54 -2.10; O -2.18 1.06 -1.10; N 1.42 -2.10 0.90; N 2.06 1.49 0.99; O -0.25 -1.22 -2.46; Ti 0.19 2.30 1.52; N -0.12 2.80 -0.45; O -2.51 -0.25 1.37; N 1.39 0.97 -2.41; N 0.01 0.77 2.86; Ti 1.80 2.29 -0.87; N -1.55 -2.76 0.30"}, "highest_saddle": {"neighbours_Å": "Ti 2.02, Ti 2.02, Ti 2.28", "charge_e": -1.21, "cell's_moment_μB": {"with_the_guest": 2.36, "glass_alone": 1.26}, "wavenumbers_per_cm": "96, 419, 485", "partial_volume_Å³": -2.4, "estimated_change_at_a_relaxed_volume_eV": -0.01, "host's_largest_move_Å": "N 1.19", "without_the_guest": "the glass relaxes to another state, at +0.22 eV on the searches' settings", "atoms_near": "Ti -0.09 -0.15 -2.01; Ti 1.74 -0.98 0.32; Ti -0.68 -2.17 -0.03; N 0.94 -1.67 -1.35; O -1.81 -1.03 -1.38; N -2.01 1.56 -0.40; N 0.44 -2.08 1.61; Ti -2.65 -0.20 0.30; O 1.83 0.03 2.17; Ti -0.53 2.78 -0.83; O -0.65 1.75 2.49; O 3.12 0.19 -0.32; N 1.43 2.79 -0.56; Ti 1.37 1.86 2.39"}, "total_energies_over_the_lowest_site's_on_the_searches'_settings_eV": {"an_even_sample_of_the_places": [["4 Ti", 0.78], ["4 Ti", 1.73], ["4 Ti", 1.82], ["5 Ti", 2.2], ["3 Ti", 2.68], ["1 O, 4 Ti", 2.91], ["3 Ti", 3.53], ["1 N, 3 Ti", 4.73], ["1 N, 3 Ti", 5.76], ["1 N, 4 Ti", 6.11]], "one_period_of_the_chain": [{"from": "4 Ti", "jump_Å": 2.8, "through": "3 Ti", "converged_saddle_eV": 2.38}, {"from": "3 Ti", "jump_Å": 0.7, "through": "3 Ti", "top_eV": 2.33}, {"from": "3 Ti", "jump_Å": 0.8, "through": "2 Ti", "top_eV": 1.0}, {"from": "2 Ti", "jump_Å": 2.3, "through": "4 Ti", "top_eV": 1.96}, {"from": "4 Ti", "jump_Å": 0.2, "through": "4 Ti", "top_eV": 1.06}, {"from": "4 Ti", "jump_Å": 0.0, "through": "4 Ti", "top_eV": 1.23}, {"from": "4 Ti", "jump_Å": 2.3, "through": "2 Ti", "converged_saddle_eV": 1.77}, {"from": "2 Ti", "site_eV": 1.88, "jump_Å": 0.6, "saddle": "none on the potential"}, {"from": "3 Ti", "jump_Å": 0.5, "through": "3 Ti", "top_eV": 1.34}, {"from": "3 Ti", "jump_Å": 3.6, "through": "2 Ti", "converged_saddle_eV": 2.11}, {"from": "3 Ti", "jump_Å": 1.9, "through": "3 Ti", "rough_path's_top_eV": 2.52}, {"from": "4 Ti", "jump_Å": 0.1, "through": "4 Ti", "top_eV": 1.17}, {"from": "4 Ti", "jump_Å": 1.5, "through": "5 Ti", "top_eV": 1.85}, {"from": "4 Ti", "jump_Å": 1.8, "through": "3 Ti", "rough_path's_top_eV": 2.2}]}}}, "cell 2": {"search": "On the potential, 220 starts, 100 shakes of the lower sites and 344 rough paths gave sites at 121 places over 1 Å apart, and 40 saddles. No saddles were found to join 16 of the paths that were refined, which count by their highest points. In its further search for the lowest site, 1698 starts had the guest in a host atom's place, and that atom in a hole beside it.", "solution_energy_eV": {"r²SCAN": -5.35, "PBEsol": -5.05, "RPBE": -4.52}, "activation_energy_of_permeation_eV": {"r²SCAN": -2.15, "PBEsol": -1.87, "RPBE": -1.44}, "activation_energy_of_diffusion_eV": {"r²SCAN": 3.19, "PBEsol": 3.18, "RPBE": 3.08}, "r²SCAN": {"lowest_site": {"neighbours_Å": "Ti 1.97, Ti 1.98, Ti 2.08, Ti 2.19", "charge_e": -1.33, "cell's_moment_μB": {"with_the_guest": 0.0, "glass_alone": 0.0}, "wavenumbers_per_cm": "334, 449, 519", "partial_volume_Å³": 2.5, "estimated_change_at_a_relaxed_volume_eV": 0.01, "host's_largest_move_Å": "N 2.50", "without_the_guest": "the glass relaxes to another state, at -0.13 eV on the searches' settings", "atoms_near": "Ti 1.65 0.74 -0.78; Ti 1.03 -1.38 0.97; Ti -2.03 -0.46 0.10; Ti 0.16 1.55 1.55; N -1.84 1.18 1.47; O 0.72 2.55 -0.05; N 0.24 -0.21 2.81; N 1.63 -0.63 -2.30; N -1.95 0.01 -2.14; N 2.95 -0.38 0.17; Ti -0.13 -0.17 -2.98; O -0.40 -2.64 1.48; N 1.69 -2.69 -0.38; O 0.08 1.78 -2.83"}, "highest_saddle": {"neighbours_Å": "Ti 1.93, Ti 2.00, Ti 2.08, Ti 2.15", "charge_e": -1.32, "cell's_moment_μB": {"with_the_guest": 0.72, "glass_alone": 0.0}, "wavenumbers_per_cm": "341, 465, 530", "partial_volume_Å³": 4.4, "estimated_change_at_a_relaxed_volume_eV": 0.0, "host's_largest_move_Å": "O 1.36", "without_the_guest": "the glass relaxes back", "atoms_near": "Ti 0.69 1.38 1.15; Ti 1.48 -1.35 -0.01; Ti -0.05 0.23 -2.07; Ti -2.14 -0.01 0.23; O -1.65 1.36 -1.19; O 0.33 -2.05 1.37; O 2.38 0.11 1.32; N -1.84 -0.94 -1.85; N 1.94 -0.49 -2.05; Ti -0.99 -2.55 -1.04; N 0.38 0.83 3.09; N 1.98 2.56 -0.15; Ti -1.72 2.87 0.24; O -2.29 -0.41 2.44; Ti -1.38 -2.23 2.14"}, "total_energies_over_the_lowest_site's_on_the_searches'_settings_eV": {"an_even_sample_of_the_places": [["4 Ti", 1.37], ["4 Ti", 2.15], ["4 Ti", 2.42], ["3 Ti", 2.42], ["4 Ti", 2.83], ["3 Ti", 3.62], ["1 N, 3 Ti", 5.31], ["1 N, 3 Ti", 5.97], ["1 N, 4 Ti", 6.38], ["1 N, 4 Ti", 6.89]], "one_period_of_the_chain": [{"from": "4 Ti", "site_eV": 3.61, "jump_Å": 0.1, "through": "4 Ti", "converged_saddle_eV": 3.33}, {"from": "4 Ti", "site_eV": 3.55, "jump_Å": 0.6, "through": "4 Ti", "top_eV": 3.57}, {"from": "4 Ti", "site_eV": 2.98, "jump_Å": 0.7, "through": "4 Ti", "top_eV": 3.06}, {"from": "4 Ti", "site_eV": 3.09, "jump_Å": 0.7, "through": "4 Ti", "top_eV": 3.22}, {"from": "4 Ti", "site_eV": 3.2, "jump_Å": 0.3, "through": "4 Ti", "top_eV": 3.19}, {"from": "4 Ti", "site_eV": 1.91, "jump_Å": 0.3, "through": "4 Ti", "top_eV": 2.27}, {"from": "4 Ti", "site_eV": 2.27, "jump_Å": 0.7, "through": "4 Ti", "top_eV": 3.2}, {"from": "4 Ti", "site_eV": 3.2, "jump_Å": 1.9, "through": "3 Ti", "top_eV": 3.48}, {"from": "4 Ti", "site_eV": 3.12, "jump_Å": 0.7, "through": "3 Ti", "top_eV": 3.19}, {"from": "3 Ti", "site_eV": 3.22, "jump_Å": 1.5, "through": "2 Ti", "rough_path's_top_eV": 2.87}, {"from": "2 Ti", "site_eV": 2.61, "jump_Å": 0.5, "through": "3 Ti", "top_eV": 2.56}, {"from": "3 Ti", "site_eV": 2.46, "jump_Å": 1.6, "through": "2 Ti", "top_eV": 2.75}, {"from": "3 Ti", "site_eV": 2.27, "jump_Å": 1.6, "through": "2 Ti", "rough_path's_top_eV": 2.41}, {"from": "3 Ti", "site_eV": 2.15, "jump_Å": 0.2, "through": "2 Ti", "rough_path's_top_eV": 2.27}, {"from": "2 Ti", "site_eV": 2.07, "jump_Å": 0.1, "through": "2 Ti", "top_eV": 2.13}, {"from": "2 Ti", "site_eV": 2.11, "jump_Å": 0.1, "through": "2 Ti", "top_eV": 2.26}, {"from": "2 Ti", "site_eV": 2.27, "jump_Å": 2.0, "through": "2 Ti", "rough_path's_top_eV": 3.02}, {"from": "3 Ti", "site_eV": 2.78, "jump_Å": 0.2, "through": "3 Ti", "top_eV": 2.77}, {"from": "3 Ti", "site_eV": 2.7, "jump_Å": 0.3, "through": "3 Ti", "top_eV": 2.74}, {"from": "3 Ti", "site_eV": 2.45, "jump_Å": 0.9, "through": "3 Ti", "top_eV": 2.74}, {"from": "4 Ti", "site_eV": 2.54, "jump_Å": 2.7, "through": "3 Ti", "rough_path's_top_eV": 2.74}, {"from": "3 Ti", "site_eV": 1.65, "jump_Å": 0.2, "through": "3 Ti", "top_eV": 1.72}, {"from": "3 Ti", "site_eV": 1.77, "jump_Å": 0.5, "through": "3 Ti", "top_eV": 1.83}, {"from": "4 Ti", "site_eV": 1.94, "jump_Å": 1.8, "through": "5 Ti", "top_eV": 1.99}, {"from": "4 Ti", "site_eV": 0.69, "jump_Å": 0.1, "through": "4 Ti", "top_eV": 0.63}, {"from": "5 Ti", "site_eV": 0.52, "jump_Å": 3.7, "through": "4 Ti", "rough_path's_top_eV": 3.49}, {"from": "4 Ti", "site_eV": 3.41, "jump_Å": 0.5, "through": "4 Ti", "converged_saddle_eV": 3.31}]}}}, "cell 3": {"search": "On the potential, 220 starts, 100 shakes of the lower sites and 422 rough paths gave sites at 129 places over 1 Å apart, and 54 saddles. No saddles were found to join 16 of the paths that were refined, which count by their highest points. In its further search for the lowest site, 1693 starts had the guest in a host atom's place, and that atom in a hole beside it.", "solution_energy_eV": {"r²SCAN": -4.85, "PBEsol": -4.64, "RPBE": -4.15}, "activation_energy_of_permeation_eV": {"r²SCAN": -1.94, "PBEsol": -1.66, "RPBE": -1.4}, "activation_energy_of_diffusion_eV": {"r²SCAN": 2.91, "PBEsol": 2.98, "RPBE": 2.75}, "r²SCAN": {"lowest_site": {"neighbours_Å": "Ti 1.88, Ti 1.92, Ti 2.02, Ti 2.09", "charge_e": -1.27, "cell's_moment_μB": {"with_the_guest": 0.0, "glass_alone": 0.0}, "wavenumbers_per_cm": "396, 497, 663", "partial_volume_Å³": 8.5, "estimated_change_at_a_relaxed_volume_eV": -0.01, "host's_largest_move_Å": "N 0.39", "without_the_guest": "the glass relaxes back", "atoms_near": "Ti 1.76 0.03 0.66; Ti -0.88 -1.39 -0.98; Ti -1.50 1.33 -0.26; Ti -0.83 -0.26 1.90; N -0.37 1.82 1.63; O 2.09 1.71 -0.29; O 0.15 -1.06 -2.55; N -1.59 -2.09 0.93; N -2.50 -0.21 -1.27; N -0.55 1.80 -2.12; N 1.20 -1.74 1.90; O 2.97 -0.82 -0.49; N -2.73 0.66 1.45; Ti 0.11 -3.22 0.97"}, "highest_saddle": {"neighbours_Å": "Ti 1.79, Ti 2.11, Ti 2.13", "charge_e": -1.19, "cell's_moment_μB": {"with_the_guest": 0.0, "glass_alone": 0.0}, "wavenumbers_per_cm": "110, 357, 683", "partial_volume_Å³": 10.9, "estimated_change_at_a_relaxed_volume_eV": -0.03, "host's_largest_move_Å": "N 1.06", "without_the_guest": "the glass relaxes back", "atoms_near": "Ti 0.34 1.64 -0.61; Ti -1.76 -0.96 0.64; Ti 0.98 -1.85 0.39; N -0.13 -0.97 1.98; O -0.44 0.92 -2.31; Ti 1.59 0.19 2.03; N 1.71 -1.20 -1.53; N -0.71 -2.54 -0.45; O -2.67 0.77 0.44; N 0.99 2.27 1.37; Ti -2.21 1.33 -1.55; N 2.26 1.88 -1.26; N -1.27 2.92 -0.57; Ti 3.16 0.11 -0.84; Ti -1.14 0.52 3.06; Ti 0.81 -0.22 -3.20"}, "total_energies_over_the_lowest_site's_on_the_searches'_settings_eV": {"an_even_sample_of_the_places": [["4 Ti", 0.99], ["3 Ti", 1.62], ["4 Ti", 1.77], ["4 Ti", 1.98], ["3 Ti", 2.53], ["5 Ti", 2.75], ["3 Ti", 3.87], ["1 N, 5 Ti", 4.84], ["1 N, 4 Ti", 5.37], ["1 N, 3 Ti", 6.25]], "one_period_of_the_chain": [{"from": "4 Ti", "site_eV": 1.92, "jump_Å": 2.1, "through": "3 Ti", "converged_saddle_eV": 2.97}, {"from": "3 Ti", "site_eV": 2.34, "jump_Å": 0.3, "through": "3 Ti", "top_eV": 2.33}, {"from": "4 Ti", "site_eV": 2.15, "jump_Å": 0.5, "through": "3 Ti", "top_eV": 2.7}, {"from": "3 Ti", "site_eV": 2.74, "jump_Å": 1.8, "through": "1 N, 1 O, 6 Ti", "top_eV": 2.91}, {"from": "4 Ti", "site_eV": 2.14, "jump_Å": 0.0, "through": "4 Ti", "top_eV": 2.19}, {"from": "4 Ti", "site_eV": 2.16, "jump_Å": 2.0, "through": "2 Ti", "converged_saddle_eV": 2.47}, {"from": "3 Ti", "site_eV": 2.4, "jump_Å": 0.7, "through": "3 Ti", "top_eV": 2.46}, {"from": "3 Ti", "site_eV": 2.26, "jump_Å": 1.2, "saddle": "none on the potential"}, {"from": "4 Ti", "site_eV": 2.83, "jump_Å": 1.2, "through": "4 Ti", "top_eV": 2.84}, {"from": "3 Ti", "site_eV": 2.34, "jump_Å": 2.7, "through": "4 Ti", "rough_path's_top_eV": 2.52}, {"from": "3 Ti", "site_eV": 1.62, "jump_Å": 0.2, "saddle": "none on the potential"}, {"from": "3 Ti", "site_eV": 1.33, "jump_Å": 1.4, "through": "2 Ti", "top_eV": 2.17}, {"from": "4 Ti", "site_eV": 1.96, "jump_Å": 0.2, "through": "4 Ti", "top_eV": 2.61}, {"from": "4 Ti", "site_eV": 2.59, "jump_Å": 1.3, "through": "3 Ti", "top_eV": 2.65}, {"from": "3 Ti", "site_eV": 2.08, "jump_Å": 0.3, "saddle": "none on the potential"}, {"from": "4 Ti", "site_eV": 2.02, "jump_Å": 1.2, "through": "3 Ti", "top_eV": 2.14}, {"from": "4 Ti", "site_eV": 1.91, "jump_Å": 1.4, "through": "4 Ti", "rough_path's_top_eV": 2.37}, {"from": "4 Ti", "site_eV": 1.34, "jump_Å": 0.3, "through": "4 Ti", "top_eV": 1.61}, {"from": "4 Ti", "site_eV": 1.48, "jump_Å": 2.7, "through": "4 Ti", "top_eV": 2.44}, {"from": "3 Ti", "site_eV": 0.88, "jump_Å": 1.5, "through": "3 Ti", "top_eV": 1.95}, {"from": "4 Ti", "site_eV": 1.94, "jump_Å": 0.3, "through": "4 Ti", "top_eV": 2.38}, {"from": "4 Ti", "site_eV": 2.22, "jump_Å": 1.7, "through": "4 Ti", "rough_path's_top_eV": 2.84}, {"from": "3 Ti", "site_eV": 2.86, "jump_Å": 1.4, "through": "4 Ti", "top_eV": 2.85}, {"from": "3 Ti", "site_eV": 0.91, "jump_Å": 2.3, "through": "1 O, 5 Ti", "top_eV": 2.72}, {"from": "1 O, 4 Ti", "site_eV": 2.48, "jump_Å": 0.4, "through": "1 O, 4 Ti", "top_eV": 2.54}, {"from": "3 Ti", "site_eV": 2.11, "jump_Å": 0.6, "saddle": "none on the potential"}, {"from": "4 Ti", "site_eV": 2.17, "jump_Å": 1.5, "through": "3 Ti", "top_eV": 2.65}, {"from": "4 Ti", "site_eV": 2.47, "jump_Å": 0.4, "through": "1 O, 4 Ti", "top_eV": 2.6}, {"from": "5 Ti", "site_eV": 2.58, "jump_Å": 1.1, "through": "4 Ti", "top_eV": 2.83}, {"from": "4 Ti", "site_eV": 2.8, "jump_Å": 2.6, "through": "3 Ti", "rough_path's_top_eV": 2.83}]}}}}, "doubts": ["The chain is one on which the added O atom itself travels. Trading places with the host's own O wasn't searched, and may be easier.", "Some of these results are doubtful; see the notes after them."], "notes_on_the_results": {"doubts": ["In cell 1, some or all of the glass's moves at the lowest site lead, without the guest, to a state 0.11 eV lower in r²SCAN. That energy counts from the lower glass, and the values that rest on it are unsure by as much.", "In cell 1, the guest at another site set off a fall of the glass's own, of 0.46 eV in r²SCAN on the searches' settings, so this cell isn't fully settled. Counted from that lower glass, the site was less deep. That glass's own saddles weren't calculated, so the activation energies are unsure by about as much as the fall.", "In cell 1, at the lowest site one of the host's N atoms has moved 2.1 Å, to another place. The search can miss lower sites of that sort, and the way to this one wasn't calculated.", "In cell 1, DFT didn't join one of the chain's converged saddles to both sites of its hop, so that hop may have a higher one.", "In cell 2, some or all of the glass's moves at the lowest site lead, without the guest, to a state 0.14 eV lower in r²SCAN. That energy counts from the lower glass, and the values that rest on it are unsure by as much.", "In cell 2, at the lowest site one of the host's N atoms has moved 2.5 Å, to another place. The search can miss lower sites of that sort, and the way to this one wasn't calculated.", "In cell 2, the motion across the highest saddle is chiefly that of the host's atoms, so the guest's own vibrations give a poor prefactor."]}, "run_times": ["r²SCAN relaxation of the glass alone, in VASP, 3 runs (120 atoms): 713 to 807 s each on 16 vCPUs (AMD EPYC, Intel Xeon).", "a map of the guest's sites and hops on the learned potential PET-MAD-S 1.6, 3 runs (121 atoms): 2,909 to 8,143 s each on 32 vCPUs (AMD EPYC).", "r²SCAN single points, relaxations and vibrations at the guest's sites, in VASP, 9 runs (121 atoms): 527 to 4,939 s each on 32 vCPUs (AMD EPYC, Intel Xeon).", "final r²SCAN single point without spin, in VASP, 17 runs (120 to 121 atoms): 795 to 1,723 s each on 32 vCPUs (AMD EPYC, Intel Xeon).", "final r²SCAN single point with spin, in VASP, 12 runs (120 to 121 atoms): 1,710 to 4,054 s each on 32 vCPUs (AMD EPYC, Intel Xeon).", "r²SCAN single points with and without spin, in VASP, 14 runs (120 to 121 atoms): 703 to 1,390 s each on 16 vCPUs (AMD EPYC).", "final PBEsol single point without spin, in VASP, 17 runs (120 to 121 atoms): 384 to 567 s each on 32 vCPUs (AMD EPYC, Intel Xeon).", "final RPBE single point without spin, in VASP, 17 runs (120 to 121 atoms): 434 to 1,405 s each on 32 vCPUs (AMD EPYC, Intel Xeon).", "r²SCAN relaxation of the glass with its guest taken out, in VASP, 25 runs (120 atoms): 458 to 3,794 s each on 16 vCPUs (AMD EPYC, Intel Xeon).", "r²SCAN single points, saddles and vibrations along the guest's chains of hops, in VASP, 3 runs (121 atoms): 12,294 to 47,599 s each on 32 vCPUs (AMD EPYC, Intel Xeon).", "the guest in the host's atoms' places, on the learned potential PET-MAD-S 1.6, 3 runs (121 atoms): 2,952 to 4,163 s each on 32 vCPUs (AMD EPYC, Intel Xeon).", "r²SCAN single points of the guest's gas or crystal, in VASP (2 atoms): 526 s on 16 vCPUs (AMD EPYC).", "PBEsol single points of the guest's gas or crystal, in VASP (2 atoms): 488 s on 16 vCPUs (AMD EPYC).", "RPBE single points of the guest's gas or crystal, in VASP (2 atoms): 416 s on 16 vCPUs (AMD EPYC)."]}